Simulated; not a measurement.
{"formula": "Ag7PS6", "space_group": "P2_13", "property": "large polarons", "method": {"name": "r²SCAN, by Fröhlich's model and Feynman's solution of it, from the band masses, the Born charges and the vibrations at Γ", "program": "dft", "known_error": "In our tests on six simple semiconductors and halides, the electrons' coupling lay within 20% of the value that follows from measurements in five (listed by Devreese, arXiv:cond-mat/0004497) and was half of it in CuCl (whose measured phonon we took from memory), and holes, edges of d or f bands and compounds of Pb, Bi or Po weren't tested."}, "notes": ["Masses are in electron masses, at the polar phonons' energy from each band edge, and α is the Fröhlich coupling. The model leaves out short-range forces, which can trap a carrier whatever its α.", "Here k is in the reciprocal vectors of the cell that is given.", "The remaining notes are on the crystal's structure and ground state.", "r²SCAN puts Cu's and Ag's filled d levels too high, so such a compound's gap is typically 0.6 to 1.1 eV too narrow, and can close."], "caution": "Some of these results are doubtful; see the notes after them.", "values": {"electron_frohlich_coupling": null, "electron_polaron_binding_meV": null, "electron_polaron_mass_m_e": null, "hole_frohlich_coupling": null, "hole_polaron_binding_meV": null, "hole_polaron_mass_m_e": null, "mean_longitudinal_polar_phonon_meV": null}, "structure": {"cell": {"a": 10.433}, "sites": [["Ag", "4a", 0.0983, 0.0983, 0.0983], ["Ag", "12b", 0.016, 0.3499, 0.3226], ["Ag", "12b", 0.0265, 0.762, 0.7608], ["P", "4a", 0.4982, 0.4982, 0.4982], ["S", "4a", 0.2317, 0.2317, 0.2317], ["S", "4a", 0.6132, 0.6132, 0.6132], ["S", "4a", 0.9655, 0.9655, 0.9655], ["S", "12b", 0.1065, 0.6219, 0.1153]], "relaxed_in": "r²SCAN", "starting_structure": "a calculated one from the Materials Project"}, "ground_state": {"method": "r²SCAN", "program": "dft", "energy_above_hull_meV_per_atom": 0, "magnetic_order": "none"}, "notes_on_the_results": {"notes": ["A polar vibration is so soft that the coupling depends on small errors in the forces. The lowest polar one lies at 24 cm⁻¹, and its kinetic energy is 94% Ag. Adding (2.5 meV)² to the square of each vibration's energy changes the coupling by more than our limit of 8%.", "ε∞ is 7.25 and ε₀ is 15.8, and 1/ε∞ − 1/ε₀, as a mean over directions, is 0.0745. The longitudinal polar modes that screen most lie between 3 and 61 meV. One mean stands for them only roughly. Of all this, only ε∞ counts as a value.", "Electrons, at Γ: the conductivity mass is 0.22, and α uses ⟨√m⟩² = 0.22. Summed over the polar modes, α is 1.35, and with a mean phonon of 12 meV the length √(ħ/2mω) is 38.4 Å. The polaron is bound by 16.0 meV, and its mass is 0.29. None of these numbers for the electrons counts as a value, since they rest on that soft vibration.", "Holes, at a point near k = (0.06, 0.05, 0.03): the conductivity mass is 3.1, and α uses ⟨√m⟩² = 2.5, over 3 bands. Summed over the polar modes, α is 4.53, and with a mean phonon of 12 meV the length √(ħ/2mω) is 11.5 Å. The polaron is bound by 56.2 meV, and its mass is 9.8. The bands' mixing, which is left out, would make the polaron heavier. By direction and band, the masses run from about 0.37 to 4.1 or more, so one mass stands for them only roughly. None of these numbers for the holes counts as a value, since they rest on that soft vibration, and since in r²SCAN another valley at a point near k = (0.39, 0.39, 0.39), or a flat stretch of the band, lies within 0.05 eV of their edge, and the model leaves that out.", "The lowest vibration at Γ, at 18 cm⁻¹, is too near zero to tell whether the crystal would distort.", "With so narrow a calculated gap, ε∞ and a light band's mass can be far off, and the polarons' values with them."]}, "run_times": {"this_property": ["r²SCAN DFPT Γ-point phonons, permittivity and Born charges with their ground state (56 atoms, 3×3×3 k-mesh, further k-points of its own for the field's response): 13 min on 16 vCPUs (AMD EPYC).", "r²SCAN DFPT Γ-point phonons with their ground state (56 atoms, 5×5×5 k-mesh): 32 min on 16 vCPUs (AMD EPYC).", "r²SCAN single point with band energies, 6 runs (56 atoms, 3×3×3 k-mesh): from 17 s (bands at 1 k-point) to 17 min (bands at 197 k-points) on 16 vCPUs, summing to 30 min.", "Together these used 20 vCPU-hours."]}}